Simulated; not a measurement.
{"formula": "AuS2Cl2", "space_group": "P-1", "property": "refractive index and optical absorption", "method": {"name": "r²SCAN+rVV10 by independent particles, moved to HSE06's gap, without excitons, local fields, phonons or spin–orbit coupling", "program": "dft", "known_error": "In our tests on 54 crystals with direct gaps over 1.2 eV, it missed the refractive index measured below the gap by 3% on average, while Abbe numbers were about a quarter too high, and absorption near the edge was often only half the measured."}, "notes": ["Local fields would lower the index and the absorption most for light polarised perpendicular to its chains. If p, d or f levels of Au form a band edge, spin–orbit coupling mixes them, which can shrink the spread between polarisations.", "The onsets share the error of HSE06's gap. In our tests on 150 semiconductors to which it gave 1 to 4 eV, HSE06 missed the measured gap by 0.3 eV on average, and was up to about 1 eV too narrow in ionic ones."], "caution": "The crystal's structure or ground state is in some doubt; see the notes after the results.", "structure": {"cell": {"a": 6.133, "b": 6.311, "c": 7.86, "alpha": 95.19, "beta": 114.05, "gamma": 109.93}, "sites": [["Au", "2i", 0.1977, 0.3407, 0.0201], ["S", "2i", 0.0746, 0.0977, 0.4159], ["S", "2i", 0.2199, 0.0326, 0.8463], ["Cl", "2i", 0.1829, 0.6597, 0.2243], ["Cl", "2i", 0.4316, 0.6478, 0.7286]], "relaxed_in": "r²SCAN+rVV10", "starting_structure": "a calculated one from the Alexandria database"}, "values": {"refractive_index_at_long_wavelengths": 2.63, "electronic_permittivity": 7.3, "refractive_index_at_589_nm": 2.36, "refractive_index_at_589_nm_by_polarisation": {"at 37° from c": 2.32, "at 55° from a": 2.01, "at 45° from a": 2.75}, "birefringence_at_long_wavelengths": 1.511, "birefringence_at_589_nm": 0.736, "abbe_number": null, "onset_of_direct_absorption_at_1_per_μm_eV": 1.55, "onset_above_band_gap_eV": 0.07, "onset_of_direct_absorption_at_10_per_μm_eV": 1.67, "direct_absorption_at_589_nm_per_μm": 33, "efficiency_of_an_ideal_solar_cell_0.5_μm_thick_by_direct_absorption_percent": 29.7}, "ground_state": {"method": "r²SCAN+rVV10", "program": "dft", "energy_above_hull_meV_per_atom": 0, "magnetic_order": "none"}, "notes_on_the_results": {"notes": ["Every transition is moved up by 0.52 eV, which makes the least direct gap 1.55 eV, as in HSE06. The band gap in HSE06 is 1.48 eV, and without phonons nothing is absorbed between the two.", "The transition across r²SCAN+rVV10's least direct gap, at Γ, is allowed: its Kane energy 2|p|²/m is 1.24 eV, as a mean over polarisations.", "Some polarisation reaches 1 per μm at 1.55 eV, and at 1.79 eV all of them do, a spread of 0.24 eV. The first polarisation lies at 38° from c and the last at 55° from b, 88° apart.", "Up to 9 eV, the mean ε₂, smoothed by 0.1 eV, has 6 peaks, of which the lowest in energy and the most prominent are 13 at 1.9 eV, 3.2 at 3.2 eV, 6.4 at 4.1 eV and 4.7 at 7.8 eV.", "Light of 589 nm lies above the direct gap, so the index there is the real part of a complex one, which we haven't tested and which can change fast with the wavelength. The mean index doesn't rise from 656 nm to 486, where it is 3.09 and 1.65, so it has no Abbe number.", "The mean indices, the absorption, its onsets and the efficiency are from n and k averaged over the three principal polarisations, whose permittivities are the eigenvalues of the complex tensor. The electronic permittivity is the mean of those eigenvalues in the static limit, and so needn't be the mean index squared. At 589 nm the three polarisations have indices of 2.01, 2.35 and 2.71, and coefficients 4πk/λ of 2.2, 83 and 14 per μm. The principal polarisations aren't all linear here, so their indices differ from those of linear ones, which give the birefringence. The onsets that are given for single polarisations are for linear ones, which needn't be these. Where the polarisations differ much, a real film or powder can be far from their mean, depending on its grains' size and orientation. Strong transitions at lower photon energies push at least one polarisation's ε₁ near or below zero there. Local fields and those transitions' lifetimes would move and weaken that resonance, so the values at this wavelength are only rough.", "Sunlight (AM1.5G) offers 29.7 mA/cm² above the band gap of 1.48 eV, of which a film 500 nm thick on a mirror, with no reflection at its front, absorbs 27.3 by direct transitions. With only the radiative loss of a perfect absorber with that gap, a film's efficiency would be 29.7%.", "The remaining notes are on the crystal's structure and ground state.", "In our tests on compounds of Rh, Ir, Pd, Pt or Au with oxygen or a halogen, so narrow a gap in r²SCAN+rVV10 was typically 45 to 65% narrower than HSE06's, which may itself be too wide."]}, "run_times": {"this_property": ["HSE06 single point with band energies (10 atoms, 72 k-points, bands at 7 k-points): 19 s on 16 vCPUs (AMD EPYC).", "r²SCAN+rVV10 single point with independent-particle optics (10 atoms, 144 k-points, 72-point k-mesh for the optics, 92 bands, k·p interpolation between the k-points): 20 s on 16 vCPUs (AMD EPYC).", "r²SCAN+rVV10 single point with independent-particle optics (10 atoms, 144 k-points, 1 k-point for the optics, 16 empty bands): 13 s on 16 vCPUs (AMD EPYC).", "Together these used 14 vCPU-minutes."]}}